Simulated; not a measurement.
{"title": "K dissolved in RuTi", "series": ["Guests in RuTi, on the Ru site", "Guests in RuTi, on the Ti site", "K in intermetallic compounds, on a host atom's site"], "method": "Plane-wave PAW DFT in our DFT code, in a neutral periodic cell of the ideal crystal, of fixed size, at 0 K, with no zero-point energy or spin–orbit coupling. The learned potential PET-OMat-S 1.0 proposed starting structures, and gives none of the values. r²SCAN relaxed them with quicker settings: a 2×2×2 k-mesh, a smearing of 0.2 eV, coarser grids, larger cores for a host's late metals, and plane waves that fade out around 390 eV. r²SCAN's energies are single points at those structures, on a 5×5×5 mesh (interpolated from a coarser one) with that cutoff at 450 eV and a search for lower electronic and magnetic states, and are extrapolated from a smearing of 0.1 eV to none. PBEsol, RPBE and optB86b-vdW gave single points on the coarse mesh, with spin only where r²SCAN has moments and with those structures stretched to each one's own lattice, and take r²SCAN's correction for the mesh.", "definitions": "A solution energy is that of putting one guest atom in the crystal, and is positive where that costs energy. The guest comes from body-centred cubic K. A removed host atom goes to a reservoir at either of two limits. Each is where the host meets that pure element (hexagonal close-packed Ru; hexagonal close-packed Ti) or, if that comes first, where the other element's vacancies cost nothing. Each method has its own limits, which are named as in r²SCAN. These are outer bounds, which ignore antisites, the host's other compounds and any that the guest would form. A relaxation volume is by how much the defect would swell a free crystal, from the cell's pressure. The strain energy is roughly what that swelling would take off the solution energy, and hasn't been taken off. A route's highest saddle includes the making of any vacancy, and so is its activation energy in equilibrium, along its easiest direction. Routes and sites that aren't listed aren't compared, and may be lower.", "known_errors": "These solution energies haven't been checked against measurements. In compounds, activation energies were on average 51% off the measured ones, and 9 of 10 were too high. That misses our mark for the values. In tests, a final mesh 1.6 times as dense moved 9 solution energies by 0.03 eV on average (0.9% of their size, and 0.06 eV at most). Cells of twice the size moved 15 solution energies by 0.05 eV on average (1.4% of their size, and 0.19 eV at most). VASP in our DFT code's place moved 9 solution energies by 0.01 eV on average (0.3% of their size, and 0.03 eV at most).", "doubts": ["Some of these results are doubtful; see the notes after them."], "host": {"name": "RuTi", "structure": "CsCl type", "space_group": "Pm-3m (221)", "r²SCAN lattice constants, Å": [3.066, 3.066, 3.066], "r²SCAN bulk modulus, GPa": 229, "supercell": "108 sites, at least 13.01 Å from their images", "formation energy, eV per atom": {"r²SCAN": -0.85, "PBEsol": -0.75, "RPBE": -0.74, "optB86b-vdW": -0.76}, "r²SCAN mean Bader charges, e": {"Ru": -1.45, "Ti": 1.45}, "r²SCAN chemical potentials, in eV from the pure elements'": {"Ru-rich": {"Ru": 0.0, "Ti": -1.7}, "Ti-rich": {"Ru": -1.7, "Ti": 0.0}}}, "sites": {"on the Ru site": {"solution energy, eV": {"against pure Ru": {"r²SCAN": 7.91, "PBEsol": 7.34, "RPBE": 7.56, "optB86b-vdW": 7.18}, "Ru-rich": {"r²SCAN": 7.91, "PBEsol": 7.34, "RPBE": 7.56, "optB86b-vdW": 7.18}, "Ti-rich": {"r²SCAN": 6.22, "PBEsol": 5.83, "RPBE": 6.08, "optB86b-vdW": 5.65}}, "agreement": "r²SCAN, PBEsol, RPBE and optB86b-vdW put its value against pure Ru from 7.18 to 7.91 eV, a spread of 9% of r²SCAN's value.", "in r²SCAN": {"guest's nearest atoms' distances, Å": {"Ti": [2.74, 2.74, 2.74, 2.74, 2.74, 2.74, 2.74, 2.74], "Ru": [3.11, 3.11, 3.11, 3.11, 3.12, 3.12]}, "guest's Bader charge, e": 0.37, "guest's Bader volume, Å³": 12.8, "guest's moment, μB": 0.0, "relaxation volume, Å³": 10.6, "those distances in the perfect crystal, Å": {"Ti": [2.66, 2.66, 2.66, 2.66, 2.66, 2.66, 2.66, 2.66], "Ru": [3.07, 3.07, 3.07, 3.07, 3.07, 3.07]}, "guest's distance from the site, Å": 0.0, "largest move of a host atom, Å": 0.09, "strain energy of the fixed cell, eV": 0.05, "atoms around the guest (x y z from it, Å)": "Ti -1.58 -1.58 1.58; Ti 1.58 -1.58 1.58; Ti -1.58 -1.58 -1.59; Ti -1.58 1.58 1.58; Ti 1.58 -1.58 -1.58; Ti -1.58 1.58 -1.58; Ti 1.58 1.58 1.58; Ti 1.58 1.58 -1.58; Ru 0.00 -3.11 0.00; Ru -3.11 0.00 0.00; Ru 0.00 0.00 3.11; Ru 3.11 0.00 0.00; Ru 0.00 0.00 -3.12; Ru 0.00 3.12 0.00"}}, "on the Ti site": {"solution energy, eV": {"against pure Ti": {"r²SCAN": 6.93, "PBEsol": 6.61, "RPBE": 6.71, "optB86b-vdW": 6.29}, "Ru-rich": {"r²SCAN": 5.23, "PBEsol": 5.1, "RPBE": 5.23, "optB86b-vdW": 4.76}, "Ti-rich": {"r²SCAN": 6.93, "PBEsol": 6.61, "RPBE": 6.71, "optB86b-vdW": 6.29}}, "agreement": "r²SCAN, PBEsol, RPBE and optB86b-vdW put its value against pure Ti from 6.29 to 6.93 eV, a spread of 9% of r²SCAN's value.", "in r²SCAN": {"guest's nearest atoms' distances, Å": {"Ru": [2.77, 2.77, 2.77, 2.77, 2.77, 2.77, 2.77, 2.77], "Ti": [3.09, 3.1, 3.1, 3.1, 3.1, 3.1]}, "guest's Bader charge, e": 0.47, "guest's Bader volume, Å³": 12.1, "guest's moment, μB": 0.0, "relaxation volume, Å³": 8.9, "those distances in the perfect crystal, Å": {"Ru": [2.66, 2.66, 2.66, 2.66, 2.66, 2.66, 2.66, 2.66], "Ti": [3.07, 3.07, 3.07, 3.07, 3.07, 3.07]}, "guest's distance from the site, Å": 0.0, "largest move of a host atom, Å": 0.12, "strain energy of the fixed cell, eV": 0.04, "atoms around the guest (x y z from it, Å)": "Ru -1.60 -1.60 1.60; Ru 1.60 -1.60 1.60; Ru 1.60 -1.60 -1.60; Ru -1.60 -1.60 -1.60; Ru 1.60 1.60 1.60; Ru -1.60 1.60 1.60; Ru 1.60 1.60 -1.60; Ru -1.60 1.60 -1.60; Ti 0.00 0.00 3.09; Ti 0.00 0.00 -3.10; Ti 0.00 -3.10 0.00; Ti 3.10 0.00 0.00; Ti -3.10 0.00 0.00; Ti 0.00 3.10 0.00"}}}, "compared": {"Ru-rich": {"lowest of these sites": {"r²SCAN": "Ti site", "PBEsol": "Ti site", "RPBE": "Ti site", "optB86b-vdW": "Ti site"}, "each route's highest saddle over the guest on its lowest site, eV": {"by Ru vacancies": {"r²SCAN": 9.1, "PBEsol": 8.45, "RPBE": 8.16, "optB86b-vdW": 8.52}, "by Ti vacancies": {"r²SCAN": 4.64, "PBEsol": 4.84, "RPBE": 4.27, "optB86b-vdW": 4.53}}, "lowest of these routes": {"r²SCAN": "by Ti vacancies", "PBEsol": "by Ti vacancies", "RPBE": "by Ti vacancies", "optB86b-vdW": "by Ti vacancies"}}, "Ti-rich": {"lowest of these sites": {"r²SCAN": "Ru site", "PBEsol": "Ru site", "RPBE": "Ru site", "optB86b-vdW": "Ru site"}, "each route's highest saddle over the guest on its lowest site, eV": {"by Ru vacancies": {"r²SCAN": 4.73, "PBEsol": 4.7, "RPBE": 4.34, "optB86b-vdW": 4.57}, "by Ti vacancies": {"r²SCAN": 7.05, "PBEsol": 7.13, "RPBE": 6.38, "optB86b-vdW": 6.69}}, "lowest of these routes": {"r²SCAN": "by Ru vacancies", "PBEsol": "by Ru vacancies", "RPBE": "by Ru vacancies", "optB86b-vdW": "by Ru vacancies"}}}, "notes_on_the_results": {"doubts": ["In r²SCAN the guest and a vacancy on the Ti sites still repel by 0.34 eV when 5.31 Å apart. If that comes from the cell's size, that site's solution, binding and activation energies are off by up to as much.", "The route by Ti vacancies has doubts, which its own record lists."]}, "run_times": ["r²SCAN relaxation of the perfect supercell, in our DFT code (108 atoms): 68 s on 16 vCPUs (AMD EPYC).", "r²SCAN single points at the full cutoff, on the fine mesh with a search for lower electronic states, and on the coarse mesh, in our DFT code (108 atoms): 961 s on 16 vCPUs (AMD EPYC).", "single points in PBEsol, RPBE, optB86b-vdW, in our DFT code (108 atoms): 217 s on 8 vCPUs (AMD EPYC).", "relaxations of a reference crystal or molecule in each functional, in our DFT code, 8 runs (2 atoms): 6 to 15 s each on 8 vCPUs (AMD EPYC).", "a search for single sites' forms with the learned potential PET-OMat-S 1.0, which only proposes structures, 2 runs (108 atoms): 36 to 37 s each on 4 vCPUs (Intel Xeon).", "r²SCAN relaxations of one site, in our DFT code, 2 runs (108 atoms): 103 to 127 s each on 8 vCPUs (AMD EPYC 9755).", "r²SCAN single points at the full cutoff, on the fine mesh with a search for lower electronic states, and on the coarse mesh, in our DFT code, 2 runs (108 atoms): 39 to 40 s each on one H100.", "single points in PBEsol, RPBE, optB86b-vdW, in our DFT code, 2 runs (108 atoms): 11 to 13 s each on one H100."]}